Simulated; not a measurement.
{"formula": "Hf4MoPd", "space_group": "P4/mmm", "property": "Bader charges", "method": {"name": "r²SCAN, with Bader's analysis of the density", "program": "our DFT code", "known_error": "In our tests on over 100 crystals, our DFT code's and VASP's mean charges of an element differed by 0.01 e in the median, and by about 0.3 e at most, in perchlorates, where our DFT code's match a calculation with all the electrons."}, "notes": ["A Bader charge is not an oxidation state: in a salt it's usually smaller, and in an alloy it also counts how the atoms share the space.", "Our own script averages the atoms' charges, and gives any maximum of the density on a bond between two like atoms of a non-metal or metalloid to those atoms.", "Electrons between the atoms, as in an electride, count as an atom's unless the density has a maximum there.", "The values leave out spin–orbit coupling."], "structure": {"cell": {"a": 3.346, "c": 10.313}, "sites": [["Hf", "2g", 0, 0, 0.3414], ["Hf", "2h", 0.5, 0.5, 0.1525], ["Mo", "1a", 0, 0, 0], ["Pd", "1d", 0.5, 0.5, 0.5]], "relaxed_in": "r²SCAN", "starting_structure": "a calculated one from the Alexandria database"}, "values": {"mean_charges_e": {"Hf": 0.69, "Mo": -1.19, "Pd": -1.58}, "mean_basin_volumes_Å3": {"Hf": 17.7, "Mo": 22.0, "Pd": 22.8}}, "ground_state": {"method": "r²SCAN", "program": "our DFT code", "energy_above_hull_meV_per_atom": 90, "magnetic_order": "none"}, "run_times": {"this_property": ["Our DFT code, r²SCAN single point with Bader charges (6 atoms, 726 k-points): 50 s on 4 vCPUs (Intel Xeon)."]}}